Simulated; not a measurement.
{"formula": "Fe3(SO4)4·14H2O", "space_group": "P-1", "property": "magnetic ordering temperature, exchange couplings and magnons", "method": {"name": "r²SCAN+U+rVV10 (U = 2.5 eV on Fe) fit to collinear orders' energies, with a classical Monte Carlo", "program": "The DFT code and UppASD 6.0.2", "known_error": "On oxides and fluorides with a U it was mostly too low, and came within a quarter of the measured ordering temperature for 7 of 9 in our first test but only 1 of 11 in a second, where it gave 0.1 to 2 times the measured one, and it was far too high for a ferromagnetic iodide."}, "notes": ["These values belong to the calculated collinear order, which may well not be the real one, and another order would have others.", "The couplings are from the energies of collinear orders, with the relaxed crystal held. 24 runs were made, in cells of up to 130 atoms. The k-meshes have 16 to 32 points.", "The model leaves out anisotropy, which can hold a collinear order against a small gain.", "The Curie–Weiss temperature is much rougher than an ordering temperature, and can have the wrong sign where couplings compete.", "A coupling's neighbours are the number of such pairs that an atom of its first site has, on average.", "With a U the couplings and magnons may still be too strong. Classical spins order too low, which can hide that in the temperature.", "An element's sites are numbered as they come in the structure.", "The remaining notes are on the crystal's structure and ground state.", "In our tests on oxides, the gap in r²SCAN with a U missed measured ones by 0.5 eV on average, and was about as often too wide as too narrow.", "r²SCAN+U+rVV10 can choose the wrong magnetic order, or give one to a crystal that really has none."], "caution": "Some of these results are doubtful; see the notes after them.", "values": {"curie_temperature_K": null, "mean_field_temperature_K": null, "curie_weiss_temperature_K": 2.9, "model_keeps_the_order": false, "magnon_bandwidth_meV": null, "mean_spins_with_what_they_induce_μB": {"Fe1": 4.1, "Fe2": 5.0}, "chief_couplings": [{"pair": "Fe1–Fe2", "distance_Å": 6.01, "neighbours": 2, "J_meV": 0.05}, {"pair": "Fe1–Fe2", "distance_Å": 6.22, "neighbours": 2, "J_meV": -0.04}, {"pair": "Fe1–Fe2", "distance_Å": 7.64, "neighbours": 2, "J_meV": 0.09}, {"pair": "Fe2–Fe2", "distance_Å": 6.04, "neighbours": 1, "J_meV": 0.93}, {"pair": "Fe2–Fe2", "distance_Å": 6.27, "neighbours": 2, "J_meV": -0.43}, {"pair": "Fe2–Fe2", "distance_Å": 6.38, "neighbours": 2, "J_meV": -2.25}, {"pair": "Fe2–Fe2", "distance_Å": 6.73, "neighbours": 1, "J_meV": 0.9}, {"pair": "Fe2–Fe2", "distance_Å": 7.65, "neighbours": 1, "J_meV": 0.84}, {"pair": "Fe2–Fe2", "distance_Å": 8.11, "neighbours": 2, "J_meV": 1.32}, {"pair": "Fe2–Fe2", "distance_Å": 9.03, "neighbours": 1, "J_meV": 0.9}, {"pair": "Fe1–Fe1", "distance_Å": 6.38, "neighbours": 2, "J_meV": 3.61}, {"pair": "Fe1–Fe1", "distance_Å": 8.11, "neighbours": 2, "J_meV": -3.61}]}, "structure": {"cell": {"a": 6.376, "b": 6.274, "c": 14.911, "alpha": 86.6, "beta": 91.9, "gamma": 79.69}, "sites": [["Fe", "1a", 0, 0, 0], ["Fe", "2i", 0.3974, 0.3501, 0.3175], ["H", "2i", 0.0033, 0.7489, 0.1643], ["H", "2i", 0.022, 0.3836, 0.2363], ["H", "2i", 0.0881, 0.141, 0.2773], ["H", "2i", 0.1656, 0.2567, 0.1165], ["H", "2i", 0.1959, 0.3422, 0.0158], ["H", "2i", 0.2306, 0.8123, 0.1473], ["H", "2i", 0.1902, 0.3124, 0.4763], ["H", "2i", 0.2479, 0.4996, 0.6213], ["H", "2i", 0.2848, 0.0822, 0.4435], ["H", "2i", 0.2966, 0.9904, 0.6766], ["H", "2i", 0.3047, 0.6825, 0.5521], ["H", "2i", 0.3454, 0.7301, 0.9463], ["H", "2i", 0.3927, 0.9644, 0.9185], ["H", "2i", 0.4773, 0.0468, 0.7413], ["S", "2i", 0.0921, 0.7732, 0.3853], ["S", "2i", 0.3719, 0.3986, 0.8368], ["O", "2i", 0.0251, 0.0305, 0.6658], ["O", "2i", 0.0551, 0.3606, 0.5782], ["O", "2i", 0.0857, 0.8209, 0.1222], ["O", "2i", 0.1123, 0.2619, 0.0546], ["O", "2i", 0.1464, 0.2619, 0.2465], ["O", "2i", 0.1742, 0.4107, 0.7806], ["O", "2i", 0.2277, 0.8345, 0.4581], ["O", "2i", 0.2337, 0.6466, 0.3208], ["O", "2i", 0.2934, 0.2385, 0.4358], ["O", "2i", 0.3123, 0.8838, 0.9578], ["O", "2i", 0.3323, 0.4504, 0.9294], ["O", "2i", 0.3462, 0.6011, 0.6109], ["O", "2i", 0.4529, 0.9652, 0.6881], ["O", "2i", 0.4958, 0.5634, 0.7987], ["O", "2i", 0.5006, 0.1772, 0.8332]], "relaxed_in": "r²SCAN+U+rVV10 (U = 2.5 eV on Fe)", "starting_structure": "a measured one from the Crystallography Open Database"}, "ground_state": {"method": "r²SCAN+U+rVV10", "program": "dft", "energy_above_hull_meV_per_atom": 2, "magnetic_order": "ferromagnetic", "kind_of_order_is_decided_in_this_method": false}, "notes_on_the_results": {"notes": ["Those differ slightly, which adds to the error of any difference between the runs, and can by itself fail a check.", "They are fitted to E = −Σ J e·e over pairs of unit vectors, so a positive J favours parallel spins. There are 14 couplings, out to 9.0 Å, which take in those of longer bonds. Of the couplings, 2 are too small to tell from none, and taken as none. The fit misses the energies by 0.00 meV per spin, where those energies span 2.5 meV per spin. One of the orders lies 0.08 meV per spin below the calculated order.", "All of one atom's couplings add up to: Fe1 +0.19, Fe2 +0.94 meV.", "Cooled in UppASD, the model ends in a spiral or canted state, 4.8 meV per spin below this order. That gain is 93.3% of the cooled state's energy. In that state the Fe2–Fe2 pairs at 6.38 Å that are parallel in this order have a mean cosine of −1.00, and the Fe1–Fe1 pairs at 8.11 Å that are parallel in this order have a mean cosine of −1.00.", "In a classical Monte Carlo (UppASD) the cooled state orders at 24 K, against 56 K in mean field. Since that state isn't the collinear order that was calculated, neither of its temperatures is given as a value. In one direction its order has next to no stiffness, since its layers or chains are hardly coupled or since couplings cancel, and a lone layer or chain of such spins never quite orders. So the Monte Carlo's figure is only an estimate: the temperature at which the order spreads across the finite sample that was simulated, or across one of its layers. Whether and where the real crystal orders would depend on its anisotropy and on quantum fluctuations, which are left out.", "With the same couplings, quantum spins that all had one S would have mean-field and Curie–Weiss temperatures (S + 1)/S times as large as these classical ones. But the model's moments differ in size, and if the real spins do too, no such factor holds.", "The remaining notes are on the crystal's structure and ground state.", "The magnetic order is undecided, since the lowest states are too close to rank with confidence."]}, "run_times": {"this_property": ["r²SCAN+U+rVV10 single point, 20 runs (spin-polarised): from 19 s (130 atoms, 18 k-points) to 2.8 min (130 atoms, 16 k-points) on 16 vCPUs, summing to 30 min.", "r²SCAN+U+rVV10 single point, 4 runs (spin-polarised): from 4.8 min to 26 min (both of those: 130 atoms, 16 k-points) on 16 vCPUs, summing to 42 min.", "UppASD, classical Heisenberg Monte Carlo temperature scan with the model's ground state (3 spins and 18 couplings per cell, supercells of some thousands of spins): 59 s on 16 vCPUs (AMD EPYC).", "Together these used 19 vCPU-hours."]}}